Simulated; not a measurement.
{"formula": "CaTi2O4", "space_group": "Pnma", "property": "electric field gradients and quadrupole couplings", "method": {"name": "r²SCAN+U (U = 1.4 eV on Ti)", "program": "dft", "known_error": "In our tests on 74 crystals, none a known magnet or with a U, 83 quadrupole couplings lay typically 10% from the measured ones, but small ones can be far off, and in four salts with nearly degenerate d orbitals Fe's Mössbauer splittings were mostly 1.6 to 3 times too large."}, "notes": ["The gradients are for atoms at rest. Vzz is the tensor's principal value of largest size. A coupling is the size of eQVzz/h, for the isotope's tabulated quadrupole moment Q (Stone, IAEA, INDC(NDS)-0833, 2021). A site's number counts its element's sites in the structure's order.", "The gradients are those of the magnetic state, whose order, uneven filling of the orbitals or slight distortion can give a site a gradient or an asymmetry that the structure's symmetry forbids. Where it makes a site's atoms differ, the largest is given. An NQR line leaves out the hyperfine field of that order, which would split it.", "The remaining notes are on the crystal's structure and ground state.", "r²SCAN+U can choose the wrong magnetic order, or give one to a crystal that really has none.", "A U can give moments to a compound with one d electron that really has none, as it does the metal SrVO₃, and VO₂, whose ions really pair."], "caution": "Some of these results are doubtful; see the notes after them.", "values": {"sites": {"Ca": {"Vzz_1e21_V_per_m2": -1.03, "asymmetry": 0.63, "isotope": "43Ca", "quadrupole_coupling_size_MHz": 1.01, "highest_NQR_line_MHz": 0.208}, "Ti1": {"Vzz_1e21_V_per_m2": 1.63, "asymmetry": 0.68, "Vzz_axis": "towards a neighbouring O", "isotope": "49Ti", "quadrupole_coupling_size_MHz": 9.73, "highest_NQR_line_MHz": 1.98}, "Ti2": {"Vzz_1e21_V_per_m2": 4.31, "asymmetry": 0.03, "Vzz_axis": "towards a neighbouring O", "isotope": "49Ti", "quadrupole_coupling_size_MHz": 25.7, "highest_NQR_line_MHz": 5.51}, "O1": {"Vzz_1e21_V_per_m2": 1.37, "asymmetry": 0.82, "isotope": "17O", "quadrupole_coupling_size_MHz": 0.848, "highest_NQR_line_MHz": 0.231}, "O2": {"Vzz_1e21_V_per_m2": -1.04, "asymmetry": 0.67, "isotope": "17O", "quadrupole_coupling_size_MHz": 0.645, "highest_NQR_line_MHz": 0.18}, "O3": {"Vzz_1e21_V_per_m2": -1.19, "asymmetry": 0.1, "isotope": "17O", "quadrupole_coupling_size_MHz": 0.734, "highest_NQR_line_MHz": 0.22}, "O4": {"Vzz_1e21_V_per_m2": -0.94, "asymmetry": 0.63, "isotope": "17O", "quadrupole_coupling_size_MHz": 0.58, "highest_NQR_line_MHz": 0.163}}}, "structure": {"cell": {"a": 9.303, "b": 3.085, "c": 10.815}, "sites": [["Ca", "4c", 0.2444, 0.25, 0.1518], ["Ti", "4c", 0.0684, 0.25, 0.3883], ["Ti", "4c", 0.0812, 0.25, 0.8942], ["O", "4c", 0.0855, 0.25, 0.5693], ["O", "4c", 0.2854, 0.25, 0.8329], ["O", "4c", 0.385, 0.25, 0.5279], ["O", "4c", 0.4807, 0.25, 0.278]], "relaxed_in": "r²SCAN+U (U = 1.4 eV on Ti)", "starting_structure": "a calculated one from the Alexandria database"}, "ground_state": {"method": "r²SCAN+U", "program": "dft", "energy_above_hull_meV_per_atom": 15, "magnetic_order": "antiferromagnetic"}, "notes_on_the_results": {"notes": ["Where the asymmetry is near 1, Vzz's sign and axis say little.", "The remaining notes are on the crystal's structure and ground state.", "The crystal lies 15 meV per atom above another structure of this formula, a measured one (COD 1008153) in space group Cmcm.", "The electrons with a U may settle in several states, and this is the lowest that a search found in this cell."]}, "run_times": {"this_property": ["r²SCAN+U single point with electric field gradients (56 atoms, 60 k-points, spin-polarised): 1.9 min on 16 vCPUs (AMD EPYC)."]}}